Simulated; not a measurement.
{"formula": "K2TiF5", "space_group": "Pnma", "property": "surface energy and band edges", "of": {"face": "(1 0 1)", "termination": "2 K, with KF2 at 0.14 Å beneath it as cut"}, "method": {"name": "r²SCAN+U (U = 1.4 eV on Ti) on a slab, with HSE06 for the band edges that are marked so", "program": "dft", "known_error": "Magnets with a gap are untested, and on ten faces of other crystals ionisation energies were on average 0.8 eV too low in r²SCAN and 0.4 eV off in HSE06, and up to 1.7 and 1.1 too low. No slab in those tests had a U."}, "notes": ["The slab was started in the crystal's magnetic order, and no other was tried at the face.", "The moments are sizes, for each element's outermost atoms, however deep those lie. Each is within a sphere whose radius is about 0.4 of its atom's shortest bond, so a change in that bond at the face changes the value by that alone.", "The cut breaks 25.8 K–F (2.68 to 2.91 Å) bonds per nm², for the two new faces together.", "In the slab's middle, the orbitals that have a U started from the crystal's own filling. Near its faces they went on from a thinner slab's, which had started from that too. The free atoms were slightly shaken. The outer ions' other fillings weren't searched, and one may lie lower.", "The slab is bare and stoichiometric. A learned potential (PET-OMat) chose its cut and starting positions, from which r²SCAN+U relaxed it, with its middle held. A reconstruction may have been missed.", "The remaining notes are on the crystal's structure and ground state.", "In our tests on five chlorides and bromides, the gap in r²SCAN with a U was up to 1.5 eV too narrow. We have tested no fluoride, whose gap may be several eV too narrow.", "r²SCAN+U can choose the wrong magnetic order, or give one to a crystal that really has none.", "A U can give moments to a compound with one d electron that really has none, as it does the metal SrVO₃, and VO₂, whose ions really pair."], "caution": "Some of these results are doubtful; see the notes after them.", "structure": {"cell": {"a": 5.969, "b": 7.561, "c": 10.755}, "sites": [["K", "4c", 0.0146, 0.25, 0.3598], ["K", "4c", 0.418, 0.25, 0.7963], ["Ti", "4a", 0, 0, 0], ["F", "4c", 0.1253, 0.25, 0.9893], ["F", "8d", 0.1239, 0.5285, 0.8283], ["F", "8d", 0.2175, 0.0668, 0.5692]], "relaxed_in": "r²SCAN+U (U = 1.4 eV on Ti)", "starting_structure": "a calculated one from the Materials Project", "slab": {"atoms": 96, "thickness_A": 15.7, "surface_cell": {"a": 7.56, "b": 12.3, "gamma": 90.0}}}, "values": {"surface_energy_J_per_m2": 0.31, "ionisation_energy_eV": 2.85, "electron_affinity_eV": 0.88, "ionisation_energy_hse06_eV": 3.53, "electron_affinity_hse06_eV": 0.28, "gap_at_face_eV": 1.97, "tensile_surface_stress_averaged_over_directions_N_per_m": 0.1, "outer_atoms_move_out_from_slab_middle_A": {"K": {"least": -0.44, "greatest": -0.07}}, "moment_within_spheres_of_topmost_atoms_μB": {"Ti": 0.7}, "their_moment_within_spheres_in_the_crystal_μB": {"Ti": 0.7}}, "ground_state": {"method": "r²SCAN+U", "program": "dft", "energy_above_hull_meV_per_atom": 10, "magnetic_order": "ferromagnetic", "kind_of_order_is_decided_in_this_method": false}, "notes_on_the_results": {"notes": ["Those differ slightly, which adds to the error of any difference between the runs, and can by itself fail a check.", "In HSE06 the crystal and the slab may have their open shells in different states, so its band edges are less sure.", "The remaining notes are on the crystal's structure and ground state.", "The magnetic order is undecided, since the lowest states are too close to rank with confidence."]}, "run_times": {"this_property": ["The learned potential PET-OMat, first guess at the structure, which DFT may not use (32 atoms): 14 s on 4 vCPUs (AMD EPYC).", "The learned potential PET-OMat, screening and relaxations of candidate slabs, 4 runs: from 2.8 min (at most 96 atoms, 1 face) to 8.1 min (at most 200 atoms, 3 faces) on 16 vCPUs, summing to 21 min.", "r²SCAN+U relaxation in a fixed cell, 9 runs (spin-polarised): from 57 s (32 atoms, 32 k-points, 5 steps) to 11 min (96 atoms, 6 k-points, cell with vacuum, 6 steps) on 16 vCPUs, summing to 38 min.", "r²SCAN+U single point, 12 runs (spin-polarised): from 15 s (32 atoms, 32 k-points) to 3.5 min (64 atoms, 12 k-points, cell with vacuum) on 16 vCPUs, summing to 14 min.", "r²SCAN+U single point with band energies, 3 runs (spin-polarised, cell with vacuum): from 3.5 min (64 atoms, 12 k-points, bands at 29 k-points) to 7.8 min (96 atoms, 8 k-points, bands at 22 k-points) on 16 vCPUs (Intel Xeon), summing to 18 min.", "r²SCAN+U single point with band energies (32 atoms, 18 k-points, bands at 1 k-point, spin-polarised): 33 s on 4 vCPUs (Intel Xeon).", "HSE06 single point (32 atoms, 18 k-points, spin-polarised): 48 s on 16 vCPUs (AMD EPYC).", "HSE06 single point, 2 runs (spin-polarised, cell with vacuum): 30 min (32 atoms, 6 k-points) and 61 min (64 atoms, 2 k-points) on 16 vCPUs (Intel Xeon).", "HSE06 single point, unfinished (64 atoms, 6 k-points, spin-polarised, cell with vacuum): 6.7 h on 16 vCPUs (Intel Xeon).", "Together these used 156 vCPU-hours.", "These runs were for 3 cuts of its faces together."]}}